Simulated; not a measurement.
{"formula": "PbMgMnBr6", "space_group": "P-31c", "property": "Bader charges", "method": {"name": "r²SCAN+U+rVV10 (U = 1.7 eV on Mn), with Bader's analysis of the density", "program": "our DFT code", "known_error": "In our tests on over 100 crystals, our DFT code's and VASP's mean charges of an element differed by 0.01 e in the median, and by about 0.3 e at most, in perchlorates, where our DFT code's match a calculation with all the electrons."}, "notes": ["A Bader charge is not an oxidation state: in a salt it's usually smaller, and in an alloy it also counts how the atoms share the space.", "Our own script averages the atoms' charges, and gives any maximum of the density on a bond between two like atoms of a non-metal or metalloid to those atoms.", "The values leave out spin–orbit coupling.", "The remaining notes are on the crystal's structure and ground state.", "In our tests on five chlorides and bromides, the gap in r²SCAN with a U was up to 1.5 eV too narrow.", "With spin–orbit coupling a gap in r²SCAN+U+rVV10 is usually too narrow, so it needn't be nearer the real one than the gap without.", "r²SCAN+U+rVV10 can choose the wrong magnetic order, or give one to a crystal that really has none."], "values": {"mean_charges_e": {"Pb": 1.25, "Mg": 1.71, "Mn": 1.37, "Br": -0.72}, "mean_basin_volumes_Å3": {"Pb": 25.5, "Mg": 5.9, "Mn": 12.2, "Br": 36.8}}, "structure": {"cell": {"a": 6.882, "c": 12.926}, "sites": [["Pb", "2b", 0, 0, 0], ["Mg", "2c", "1/3", "2/3", 0.25], ["Mn", "2d", "2/3", "1/3", 0.25], ["Br", "12i", -0.0019, 0.3619, 0.6322]], "relaxed_in": "r²SCAN+U+rVV10 (U = 1.7 eV on Mn)", "starting_structure": "a calculated one from the Alexandria database"}, "ground_state": {"method": "r²SCAN+U+rVV10", "program": "our DFT code", "energy_above_hull_meV_per_atom": 33, "magnetic_order": "antiferromagnetic"}, "run_times": {"this_property": ["Our DFT code, r²SCAN+U+rVV10 single point with Bader charges (18 atoms, 75 k-points, spin-polarised): 46 s on 16 vCPUs (Intel Xeon)."]}}